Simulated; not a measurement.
{"formula": "C10H18O6", "space_group": "P2_1/c", "property": "orbital make-up of the electronic states", "method": {"name": "r²SCAN+rVV10, with Löwdin's projections of the states", "program": "our DFT code", "known_error": "In our tests on 61 crystals, our DFT code and VASP agreed within 0.05 eV on a centre and 1 point on a share nine times in ten, but another choice of orbitals often changes a share by 10 to 60% of itself, and typically moves a centre by 0.1 eV, or by 0.3 for an early metal's d and 0.7 for a metal's p."}, "notes": ["Our DFT code projects the states on free atoms' orbitals, made orthogonal by Löwdin's method, and our own script averages over energy, so counts and shares are approximate.", "A shell's centre is the mean energy of the middle 80% of its filled states, over all its element's atoms, and its marks are the means around their 10% and 90% points. Its count includes its share of the bonds, so a formally empty shell has one too.", "What a shell has below the lowest energy that is counted, as in the 2s bands of N, O and F, is left out, so its count can be short.", "Energies are from the valence-band top, and states are counted down to −12 eV. A shell may have gaps between its marks, so its centre is a mean and needn't be a level. Weight in a distant band can pull a mark far out, and the centre too.", "The shares of the highest filled and the lowest empty state are means over any states that are degenerate with them. Those within 0.3 eV can differ, since a flatter band nearby can outweigh that state.", "The rest of the states lies in shells that aren't named, such as most elements' outer s, or in no orbital, as between the atoms.", "The remaining notes are on the crystal's structure and ground state.", "In a crystal of molecules, the gap in r²SCAN+rVV10 was typically 35 to 45% narrower than by G₀W₀ in our tests."], "values": {"filled_shells": {"C 2p": {"electrons_per_atom": 2.7, "centre_eV": -4.59, "lower_mark_eV": -8.6, "upper_mark_eV": -1.1}, "H 1s": {"electrons_per_atom": 0.6, "centre_eV": -4.95, "lower_mark_eV": -9.5, "upper_mark_eV": -1.6}, "O 2p": {"electrons_per_atom": 4.8, "centre_eV": -3.48, "lower_mark_eV": -8.1, "upper_mark_eV": -0.5}}, "shares_within_0.3_eV_of_the_valence_band_top_percent": {"O 2p": 63, "C 2p": 27, "H 1s": 8, "the rest": 3}, "shares_within_0.3_eV_of_the_conduction_band_bottom_percent": {"H 1s": 37, "C 2p": 25, "O 2p": 4, "the rest": 34}, "shares_of_the_highest_filled_state_percent": {"O 2p": 62, "C 2p": 25, "H 1s": 10, "the rest": 3}, "shares_of_the_lowest_empty_state_percent": {"H 1s": 38, "C 2p": 24, "O 2p": 3, "the rest": 34}}, "structure": {"cell": {"a": 5.713, "b": 10.733, "c": 8.061, "beta": 89.46}, "sites": [["C", "4e", 0.0098, 0.0717, 0.0028], ["C", "4e", 0.0047, 0.6246, 0.6725], ["C", "4e", 0.2353, 0.1102, 0.0887], ["C", "4e", 0.2309, 0.5872, 0.7569], ["C", "4e", 0.2571, 0.0539, 0.2616], ["H", "4e", -0.0066, 0.7261, 0.6664], ["H", "4e", 0.1435, 0.0914, 0.7525], ["H", "4e", 0.1205, 0.0896, 0.3451], ["H", "4e", 0.1995, 0.7064, 0.4151], ["H", "4e", 0.2435, 0.212, 0.0965], ["H", "4e", 0.3605, 0.6092, 0.9836], ["H", "4e", 0.3852, 0.0806, 0.0133], ["H", "4e", 0.3811, 0.627, 0.6891], ["H", "4e", 0.4019, 0.5841, 0.2514], ["O", "4e", 0.1876, 0.6148, 0.4022], ["O", "4e", 0.2241, 0.6376, 0.921], ["O", "4e", 0.4751, 0.0882, 0.334]], "relaxed_in": "r²SCAN+rVV10", "starting_structure": "a measured one from the Crystallography Open Database"}, "ground_state": {"method": "r²SCAN+rVV10", "program": "our DFT code", "energy_above_hull_meV_per_atom": 138, "magnetic_order": "none"}, "notes_on_the_results": {"notes": ["The remaining notes are on the crystal's structure and ground state.", "Its volume ends 6% smaller than in the measured structure from which it began. The calculation leaves out thermal and zero-point expansion."]}, "run_times": {"this_property": ["Our DFT code, r²SCAN+rVV10 single point with density of states (68 atoms, 45 k-points, 420-point k-mesh for the density of states): 1.7 min on 16 vCPUs (Intel Xeon)."]}}